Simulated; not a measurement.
{"series": "exchange with a surface group, as the crystal changes (reaction: Si(SiH₃)₄(g) + H* → Si(SiH₃)₃* + SiH₄(g); face: (111); cover of the other sites: H)", "what_changes": "the crystal", "about": "These values are gathered from the members' own records, and the series may have further members that aren't given here. A pair of members is compared in the methods that have both. The methods disagree on it if two put it in opposite orders, each by more than any stated margin, and it's otherwise too close to tell if one is within that margin. Signs are counted likewise. A percentage is null where the mean size is within the margin. Agreement between methods doesn't show that they're right.", "quantities": [{"quantity": "the reaction energy, in eV", "methods_and_checks": [{"for": ["Ge, at a surface Ge atom"], "about": "Plane-wave PAW DFT on slabs in the DFT code, with no zero-point terms. A learned potential proposed the structures, r²SCAN+rVV10 converged them, and any other method is a single point on those. This sort of step hasn't been checked against measurements. Where 17 of our saddles' energies from the gas were set against experiments, mostly for small molecules on silicon and metals, r²SCAN+rVV10 was off by 0.38 eV on average (70% of their mean size), and too low in 16. On the same structures the error was 0.30 eV (55%) in rev-vdW-DF2, 0.28 eV (51%) in RPBE. RPBE has no dispersion term, so can put a state that dispersion binds, as it does a large adsorbed molecule, far too high. The methods' agreement is therefore also counted without it."}, {"for": ["Si, at a surface Si atom"], "about": "Plane-wave PAW DFT on slabs in the DFT code, with no zero-point terms. A learned potential proposed the structures, r²SCAN+rVV10 converged them, and any other method is a single point on those. This sort of step hasn't been checked against measurements. Where 17 of our saddles' energies from the gas were set against experiments, mostly for small molecules on silicon and metals, r²SCAN+rVV10 was off by 0.38 eV on average (70% of their mean size), and too low in 16. On the same structures the error was 0.30 eV (55%) in rev-vdW-DF2, 0.28 eV (51%) in RPBE. RPBE has no dispersion term, so can put a state that dispersion binds, as it does a large adsorbed molecule, far too high. The methods' agreement is therefore also counted without it. A value “on a cluster” is a hybrid's on the slab, corrected to the named method on a cluster that is cut from it, and so isn't independent of that hybrid's."}], "members": [{"member": "Ge, at a surface Ge atom", "r²SCAN+rVV10": -0.53, "HSE06-D3(BJ)": -0.82, "rev-vdW-DF2": -0.57, "RPBE": 0.22, "ωB97M-V": -0.7}, {"member": "Si, at a surface Si atom", "r²SCAN+rVV10": -0.38, "CCSD(T) on a cluster": -0.66, "HSE06-D3(BJ)": -0.67, "rev-vdW-DF2": -0.44, "RPBE": 0.4, "ωB97M-V on a cluster": -0.64}], "agreement": {"margin": 0.03, "all methods but RPBE and CCSD(T) on a cluster and ωB97M-V on a cluster": {"on_each_member's_sign": {"agree": 2, "disagree": 0}, "on_each_pair's_order": {"agree": 1, "disagree": 0}}, "all methods": {"on_each_member's_sign": {"agree": 0, "disagree": 2}, "on_each_pair's_order": {"agree": 1, "disagree": 0}}, "HSE06-D3(BJ) against r²SCAN+rVV10": {"on_each_member's_sign": {"agree": 2, "disagree": 0}, "on_each_pair's_order": {"agree": 1, "disagree": 0}, "mean_difference": -0.29, "mean_absolute_difference_as_percent_of_the_mean_size": 63.7, "mean_absolute_difference_in_changes_between_members_as_percent_of_their_mean_size": 0.0}, "rev-vdW-DF2 against r²SCAN+rVV10": {"on_each_member's_sign": {"agree": 2, "disagree": 0}, "on_each_pair's_order": {"agree": 1, "disagree": 0}, "mean_difference": -0.05, "mean_absolute_difference_as_percent_of_the_mean_size": 11.0, "mean_absolute_difference_in_changes_between_members_as_percent_of_their_mean_size": 13.3}, "RPBE against r²SCAN+rVV10": {"on_each_member's_sign": {"agree": 0, "disagree": 2}, "on_each_pair's_order": {"agree": 1, "disagree": 0}, "mean_difference": 0.765, "mean_absolute_difference_as_percent_of_the_mean_size": 168.1, "mean_absolute_difference_in_changes_between_members_as_percent_of_their_mean_size": 20.0}}}]}